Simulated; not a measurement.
{"formula": "Y2N", "space_group": "R-3m", "property": "a calculation that gave no result", "of": {"calculation": "magnetocrystalline anisotropy", "settings": {"functional": "r2SCAN", "self-consistent": false}}, "method": {"name": "magnetocrystalline anisotropy, for the crystal as relaxed in r²SCAN+rVV10", "program": "dft"}, "caution": "The crystal's structure or ground state is in some doubt; see the notes after the results.", "structure": {"cell": {"a": 3.509, "c": 17.685}, "sites": [["Y", "6c", 0, 0, 0.2585], ["N", "3a", 0, 0, 0]], "relaxed_in": "r²SCAN+rVV10", "starting_structure": "a calculated one from the Alexandria database"}, "ground_state": {"method": "r²SCAN+rVV10", "program": "dft", "energy_above_hull_meV_per_atom": 81, "magnetic_order": "antiferromagnetic"}, "notes_on_the_results": {"notes": ["The anisotropy is not settled, since the spins' response to spin–orbit coupling could not be solved.", "The remaining notes are on the crystal's structure and ground state.", "Only some starts reach its moments, and DFT often gives such a metal moments that the real one lacks, so this one's may not be real."]}, "run_times": {"this_calculation": ["r²SCAN single point with force-theorem magnetic anisotropy, stopped by an error (6 atoms, 432 k-points, spin-polarised): 66 s on 16 vCPUs (AMD EPYC)."]}}